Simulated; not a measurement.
{"formula": "NaCdPSe4", "space_group": "I-4", "property": "spin–orbit splittings at the band edges", "method": {"name": "r²SCAN with spin–orbit coupling", "program": "dft", "known_error": "In our tests on 11 semiconductors with no atom heavier than tellurium, r²SCAN's split-off energies were typically 5% under the measured ones (in Carrier and Wei, arXiv:cond-mat/0403409), while its gaps are usually too narrow, and its spin splittings have had only one test against measurement (Sakano et al., arXiv:1205.3005)."}, "notes": ["The bands, and so the gap, were made self-consistent with spin–orbit coupling, with no atom moved.", "Coordinates of k are in the reciprocal axes of the conventional cell.", "The remaining notes are on the crystal's structure and ground state.", "The gap in r²SCAN+rVV10 is typically 20 to 30% too narrow, by our tests."], "structure": {"cell": {"a": 6.683, "c": 9.314}, "sites": [["Na", "2a", 0, 0, 0], ["Cd", "2b", 0, 0, 0.5], ["P", "2c", 0, 0.5, 0.25], ["Se", "8g", 0.1968, 0.2817, 0.3598]], "relaxed_in": "r²SCAN+rVV10", "starting_structure": "a calculated one from the Alexandria database"}, "values": {"r²SCAN_gap_without_the_coupling_eV": 2.32, "r²SCAN_gap_with_the_coupling_eV": 2.3, "valence_top_at": "near k = (0.5, 0.5, 0.04)", "conduction_bottom_at": "zone-boundary point k = (0, 0, 1)", "valence_spin_splitting_meV": 8, "valence_spin_splitting_coefficient_α_eV_Å": 0.14, "conduction_spin_splitting_meV": 0, "conduction_spin_splitting_coefficient_α_eV_Å": "under 0.05"}, "ground_state": {"method": "r²SCAN+rVV10", "program": "dft", "energy_above_hull_meV_per_atom": 81, "magnetic_order": "none"}, "notes_on_the_results": {"notes": ["Without the coupling, neither edge is a threefold level that lies clear of the other bands, so no split-off energy is given.", "Spins at the valence edge: the band's two branches lie 7.7 meV apart. The edge lies 0.028 Å⁻¹ from the zone-boundary point k = (0.5, 0.5, 0), where time reversal makes them meet, and 2.4 meV higher than the band there. Near that point they part by 2αk, with a linear coefficient α of 0.14 eV Å along [0 0 1], 0.06 along [1 0 0], and next to nothing at right angles to both. The spins point towards the point or away from it, in a radial pattern. Their component along any one axis makes up at most 83% of their squared length, with each direction of k weighted by its splitting squared. Rashba's pattern makes up 2% of the spins' squared length, with the same weights.", "Spins at the conduction edge: the band's two branches lie within 1 meV of each other. Near the zone-boundary point k = (0, 0, 1) they have no splitting that is linear in k, or one with a coefficient under 0.05 eV Å. The fit gives about 0.047, which is too small to be resolved here."]}, "run_times": {"this_property": ["r²SCAN single point, 2 runs (7 atoms): 9 s (4×4×4 k-mesh) and 14 s (192 k-points) on 4 vCPUs (Intel Xeon).", "r²SCAN single point with band energies, 4 runs (7 atoms, 4×4×4 k-mesh): from 9 s (bands at 15 k-points) to 18 s (bands at 54 k-points) on 4 vCPUs (Intel Xeon), summing to 52 s.", "r²SCAN+SOC single point with band energies (7 atoms, 4×4×4 k-mesh, with a search for the band edges over many further k-points): 24 s on 16 vCPUs (Intel Xeon).", "Together these used 11 vCPU-minutes."]}}